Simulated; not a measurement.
{"material": "amorphous Ta₀.₆La₀.₄O₂.₁ on AlGaAs₂", "family": "amorphous insulators on silicon, germanium and other cubic channels", "design": {"channel": "AlGaAs2", "host": "Ta", "guest": "La", "share": 0.4, "nitrogen": 0}, "what": "one cell of amorphous Ta₀.₆La₀.₄O₂.₁", "formula": "La12Ta18O63", "method": "Quenched from the melt with the learned potential PET-MAD, which also gave the vibrations, and relaxed with its cell in r²SCAN (our DFT code). The gap with vibrations is from one snapshot, so its difference from the gap at rest is noisy. A gap is at Γ. It passes over one filled level for every 20 anions, and up to as many empty ones that are spread over fewer than ten atoms. The optical permittivity is from r²SCAN in VASP.", "check_against_measurements": {"summary": "This method failed its check, against internal photoemission from one group on 12 channels and photoemission from seven groups on silicon. Between channels, a change in the insulator's conduction edge over the channel's valence edge was 0.68 eV off (root mean square), where 0.5 was allowed and predicting no change gives 0.70. A change of insulator was 0.69 eV off for electrons, against 0.64, and 0.87 for holes, against 0.92. Without silica, both were about twice as far off as predicting no change. Against internal photoemission, the conduction edges of insulators other than silica lay 0.5 eV too low on silicon, on average, and 0.5 eV too high on germanium. Barriers for holes were 0.7 eV too high on average, and Al₂O₃'s and HfO₂'s on silicon 0.9 to 2.3 eV too high. Nine of the alloy channels weren't compared, SiGe among them. The channel's gap, which the barrier for electrons subtracts, is unchecked, as are the density, the permittivity and the bonds.", "properties": {}}, "caveats": ["By our own rule, a cell is partly crystallised if its cations' strongest Bragg peak is over half a perfect crystal's. Glassy ones have 0.15 to 0.4 of it, and some lie between.", "The hybrid's gaps of these glasses can miss those of real films by about 2 eV either way. Silica's is 9.9 eV against a measured 8.9 (Afanas'ev and Stesmans, 2000)."], "quench_ps": 14.4, "partly_crystallised": false, "density_g_cm3": 7.114, "optical_permittivity_zz": 4.147, "gap_ev": {"r2scan": 3.983, "hse06": 5.039, "dielectric_dependent_pbe0": 5.725, "dielectric_dependent_pbe0_with_vibrations": 5.383}, "cations": {"La": {"anions_around": 7.5, "median_bond_angstrom": 2.504}, "Ta": {"anions_around": 5.611, "median_bond_angstrom": 1.958}}, "largest_force_left_ev_angstrom": 0.021, "structure_from_learned_potential": {"lattice_angstrom": [[11.111, 0.0, 0.0], [0.0, 11.111, 0.0], [0.0, 0.0, 11.111]], "sites_fractional": [["La", 0.7935, 0.9551, 0.0175], ["O", 0.4944, 0.645, 0.0115], ["Ta", 0.1533, 0.0398, 0.5702], ["La", 0.151, 0.2188, 0.3395], ["O", 0.1725, 0.0446, 0.9255], ["La", 0.4828, 0.071, 0.4896], ["Ta", 0.6729, 0.9658, 0.722], ["Ta", 0.918, 0.1889, 0.7702], ["O", 0.7876, 0.1289, 0.2942], ["La", 0.5405, 0.4101, 0.4361], ["O", 0.8186, 0.3508, 0.4235], ["O", 0.2908, 0.859, 0.2814], ["Ta", 0.6722, 0.6337, 0.6236], ["O", 0.0208, 0.0733, 0.6947], ["O", 0.6349, 0.4682, 0.624], ["O", 0.3722, 0.8976, 0.0531], ["O", 0.1988, 0.0819, 0.1758], ["Ta", 0.635, 0.1648, 0.2194], ["O", 0.012, 0.233, 0.1773], ["O", 0.3317, 0.4419, 0.9723], ["Ta", 0.8133, 0.1745, 0.4619], ["O", 0.204, 0.6123, 0.192], ["La", 0.9546, 0.4499, 0.5872], ["O", 0.677, 0.5282, 0.9104], ["O", 0.2781, 0.3581, 0.1904], ["O", 0.6415, 0.7173, 0.2123], ["O", 0.5168, 0.0194, 0.6929], ["O", 0.9735, 0.1279, 0.4483], ["Ta", 0.2932, 0.3351, 0.5908], ["Ta", 0.7172, 0.3721, 0.9757], ["O", 0.7203, 0.8226, 0.6445], ["La", 0.4837, 0.4804, 0.7964], ["O", 0.6048, 0.8903, 0.3999], ["Ta", 0.09, 0.8901, 0.9359], ["O", 0.6349, 0.0451, 0.1057], ["O", 0.2136, 0.6292, 0.4281], ["Ta", 0.341, 0.989, 0.1872], ["Ta", 0.399, 0.3114, 0.0747], ["O", 0.7982, 0.0598, 0.7928], ["Ta", 0.242, 0.6212, 0.6267], ["O", 0.6791, 0.4882, 0.1423], ["O", 0.4155, 0.5447, 0.32], ["O", 0.1587, 0.2845, 0.9794], ["O", 0.2699, 0.5711, 0.793], ["O", 0.3085, 0.3546, 0.4162], ["O", 0.0836, 0.4282, 0.3453], ["O", 0.0313, 0.3403, 0.7828], ["O", 0.1603, 0.4563, 0.6041], ["O", 0.3408, 0.7515, 0.5901], ["O", 0.8741, 0.7511, 0.4227], ["Ta", 0.7314, 0.7997, 0.3354], ["La", 0.2874, 0.6649, 0.0041], ["O", 0.1653, 0.2224, 0.568], ["O", 0.0088, 0.9792, 0.0712], ["Ta", 0.6507, 0.6288, 0.0614], ["O", 0.4476, 0.2612, 0.5845], ["O", 0.3799, 0.1527, 0.0331], ["O", 0.9564, 0.8636, 0.8443], ["O", 0.6124, 0.2109, 0.3995], ["O", 0.9437, 0.1619, 0.9444], ["O", 0.3827, 0.499, 0.5907], ["O", 0.7402, 0.2665, 0.1147], ["La", 0.4277, 0.7347, 0.405], ["O", 0.2668, 0.0015, 0.679], ["O", 0.5174, 0.3004, 0.1991], ["O", 0.8811, 0.4608, 0.0198], ["O", 0.2964, 0.3291, 0.769], ["O", 0.6314, 0.9116, 0.8745], ["O", 0.5467, 0.3352, 0.9621], ["O", 0.8176, 0.8838, 0.2252], ["O", 0.8401, 0.612, 0.6558], ["O", 0.4685, 0.0678, 0.2656], ["La", 0.938, 0.8116, 0.6307], ["Ta", 0.2451, 0.4981, 0.3082], ["O", 0.8091, 0.7085, 0.0112], ["O", 0.9533, 0.6044, 0.1995], ["O", 0.8616, 0.258, 0.6253], ["Ta", 0.9551, 0.6158, 0.036], ["O", 0.6272, 0.6514, 0.458], ["Ta", 0.0756, 0.144, 0.0481], ["La", 0.889, 0.3946, 0.2341], ["O", 0.5542, 0.6656, 0.7342], ["La", 0.0758, 0.7659, 0.3165], ["O", 0.0716, 0.7564, 0.0497], ["O", 0.0913, 0.5431, 0.9447], ["O", 0.2647, 0.0612, 0.4371], ["O", 0.2287, 0.8209, 0.8686], ["La", 0.3786, 0.9946, 0.8609], ["O", 0.7272, 0.0613, 0.5598], ["O", 0.7799, 0.2965, 0.8451], ["O", 0.086, 0.8969, 0.5006], ["Ta", 0.1721, 0.4058, 0.8645], ["O", 0.0807, 0.6682, 0.6388]]}, "structure_after_r2scan": {"lattice_angstrom": [[10.863, -0.057, 0.22], [-0.057, 11.54, -0.325], [0.22, -0.325, 11.06]], "sites_fractional": [["La", 0.7846, 0.9542, 0.0069], ["O", 0.4957, 0.6336, 0.0056], ["Ta", 0.1551, 0.0464, 0.5572], ["La", 0.1457, 0.2282, 0.3381], ["O", 0.1666, 0.0375, 0.925], ["La", 0.4854, 0.0807, 0.4965], ["Ta", 0.671, 0.9598, 0.7107], ["Ta", 0.9161, 0.182, 0.7714], ["O", 0.7798, 0.1146, 0.2842], ["La", 0.5332, 0.4097, 0.4272], ["O", 0.8383, 0.3307, 0.4247], ["O", 0.2832, 0.85, 0.2865], ["Ta", 0.6871, 0.6339, 0.6081], ["O", 0.0261, 0.0713, 0.6884], ["O", 0.6544, 0.4722, 0.6018], ["O", 0.3702, 0.9205, 0.0698], ["O", 0.2007, 0.0894, 0.1731], ["Ta", 0.6306, 0.1678, 0.2152], ["O", 0.0022, 0.2322, 0.1825], ["O", 0.3191, 0.4403, 0.9763], ["Ta", 0.8134, 0.1631, 0.4522], ["O", 0.1976, 0.6043, 0.1961], ["La", 0.9485, 0.4275, 0.5922], ["O", 0.6903, 0.5171, 0.9131], ["O", 0.2627, 0.3606, 0.1923], ["O", 0.6282, 0.7146, 0.2152], ["O", 0.5162, 0.023, 0.693], ["O", 0.9756, 0.1131, 0.4384], ["Ta", 0.2856, 0.3459, 0.5921], ["Ta", 0.7203, 0.3719, 0.9857], ["O", 0.7278, 0.8184, 0.6337], ["La", 0.4974, 0.4847, 0.794], ["O", 0.5892, 0.8869, 0.4059], ["Ta", 0.0918, 0.8855, 0.9457], ["O", 0.6318, 0.0684, 0.0787], ["O", 0.2121, 0.6281, 0.4394], ["Ta", 0.3299, 0.9911, 0.2176], ["Ta", 0.3942, 0.3166, 0.0725], ["O", 0.799, 0.0473, 0.7808], ["Ta", 0.2566, 0.6282, 0.642], ["O", 0.6727, 0.4914, 0.1483], ["O", 0.4129, 0.5397, 0.3134], ["O", 0.1441, 0.2757, 0.9848], ["O", 0.3083, 0.5953, 0.799], ["O", 0.2986, 0.3657, 0.4177], ["O", 0.0718, 0.4341, 0.3615], ["O", 0.0258, 0.3222, 0.7893], ["O", 0.1564, 0.468, 0.6326], ["O", 0.3649, 0.7445, 0.5945], ["O", 0.8751, 0.7739, 0.4109], ["Ta", 0.7234, 0.8054, 0.3338], ["La", 0.2867, 0.6646, 0.0037], ["O", 0.1611, 0.2283, 0.5602], ["O", 0.0043, 0.9758, 0.0818], ["Ta", 0.65, 0.6222, 0.065], ["O", 0.4401, 0.271, 0.5787], ["O", 0.374, 0.1733, 0.0046], ["O", 0.9594, 0.8633, 0.8506], ["O", 0.6151, 0.2186, 0.4], ["O", 0.9356, 0.1417, 0.9463], ["O", 0.389, 0.4966, 0.5916], ["O", 0.7384, 0.2799, 0.1289], ["La", 0.427, 0.7306, 0.3979], ["O", 0.2793, 0.0216, 0.6545], ["O", 0.5025, 0.2918, 0.2042], ["O", 0.8876, 0.456, 0.0248], ["O", 0.2928, 0.335, 0.7696], ["O", 0.6209, 0.9098, 0.8621], ["O", 0.5456, 0.348, 0.9706], ["O", 0.7899, 0.8849, 0.211], ["O", 0.8606, 0.614, 0.6256], ["O", 0.4778, 0.0637, 0.2674], ["La", 0.953, 0.8128, 0.6332], ["Ta", 0.2387, 0.5007, 0.313], ["O", 0.8108, 0.6966, 0.0114], ["O", 0.9458, 0.6078, 0.2046], ["O", 0.8575, 0.2386, 0.6272], ["Ta", 0.9564, 0.6125, 0.04], ["O", 0.6334, 0.6558, 0.4481], ["Ta", 0.0658, 0.1353, 0.053], ["La", 0.8907, 0.4039, 0.24], ["O", 0.581, 0.6574, 0.7391], ["La", 0.0772, 0.7627, 0.3142], ["O", 0.0705, 0.7532, 0.0548], ["O", 0.0954, 0.5411, 0.9389], ["O", 0.2647, 0.0657, 0.4084], ["O", 0.2416, 0.8247, 0.8815], ["La", 0.3815, 0.9952, 0.8672], ["O", 0.7192, 0.0566, 0.5472], ["O", 0.7772, 0.2806, 0.8552], ["O", 0.0977, 0.8978, 0.4985], ["Ta", 0.1667, 0.3913, 0.8797], ["O", 0.1076, 0.6992, 0.6799]]}, "run_times": ["r²SCAN and HSE06 on the channel's crystal in our DFT code (8 atoms): 41 s on 16 vCPUs (AMD EPYC).", "melt, quench and vibrations of the glass with PET-MAD, 6 runs (93 atoms): 1,301 to 1,402 s each on 4 vCPUs (AMD EPYC).", "r²SCAN relaxation of the glass in our DFT code, 6 runs (93 atoms): 274 to 782 s each on 16 vCPUs (AMD EPYC, Intel Xeon).", "levels of the glass in our DFT code, once with HSE06 and twice with dielectric-dependent PBE0, 6 runs (93 atoms): 253 to 1,895 s each on 16 vCPUs (AMD EPYC, Intel Xeon).", "melt and quench of the insulator on the channel with PET-MAD, 10 runs (224 atoms): 870 to 2,498 s each on 16 vCPUs (AMD EPYC, Intel Xeon).", "r²SCAN relaxation of the stack in our DFT code, 10 runs (224 atoms): 222 to 834 s each on 16 vCPUs (AMD EPYC, Intel Xeon)."]}